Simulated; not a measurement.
{"formula": "Ca2TiMoO6", "space_group": "P2_1/c", "property": "relaxed structure and formation energy", "method": {"name": "r²SCAN+U (U = 1.4 eV on Ti and 2.7 eV on Mo)", "program": "dft", "known_error": "On oxides and halides with a U in our tests, it missed measured formation enthalpies by 0.03 eV per atom and volumes by 1% on average. Its competing phases and elements may have used any of our builds. Put on one zero, their energies agreed within 0.13 meV per atom in nine of ten, but about one magnetic run in fifty ended in another state."}, "notes": ["A learned potential took the relaxation's first steps, and DFT finished it. No distortion of lower symmetry was looked for, except any that an order of spins or orbitals brings, so the crystal may be unstable against one.", "The hull is built from a list of measured and predicted phases of these elements, in the same method. Most of those were relaxed by a learned potential and then loosely by DFT, which in a few left the potential's cell as it was.", "The energies of the metals with a U, and of O₂, F₂ and Cl₂, each have a shift that is fitted to measured formation enthalpies.", "A label such as O1 counts that element's sites, in the structure's order.", "The formation energy is relative to fcc Ca, Ti's fitted energy, Mo's fitted energy and O₂'s fitted energy.", "Our list of phases has no other structure of this formula, so none was compared.", "Its gap is called direct or indirect in the zone of the magnetic cell, which is twice as large as the crystal's primitive cell and folds its bands.", "The gap in r²SCAN+U may be too narrow, but a U on Mo or W can also open a gap in a crystal that is really a metal.", "r²SCAN+U can choose the wrong magnetic order, or give one to a crystal that really has none."], "caution": "Some of these results are doubtful; see the notes after them.", "values": {"formation_energy_eV_per_atom": -3.041, "energy_above_hull_meV_per_atom": 4, "band_gap_eV": 1.12, "gap_is_direct": false, "least_direct_gap_eV": 1.21, "density_g_per_cm3": 4.59, "volume_Å3_per_atom": 11.59, "magnetic_order": "antiferromagnetic", "kind_of_order_is_decided_in_this_method": true, "net_moment_μB_per_formula_unit": 0.0, "dimensions_of_bonding": 3, "is_polar": false, "nearest_neighbours_Å": {"Ti–O": 1.93, "Mo–O": 2.0, "Ca–O": 2.35}, "neighbours": {"Ca": "8 O at 2.35 to 2.73 Å [2 more O at 3.15 to 3.23 Å]", "Ti": "6 O (2 at 1.93, 2 at 1.97 and 2 at 1.99 Å) [TiO₆ octahedron]", "Mo": "6 O (2 at 2.00, 2 at 2.01 and 2 at 2.08 Å) [MoO₆ octahedron]", "O1": "1 Ti at 1.97 Å, 1 Mo at 2.00 Å (Ti–O–Mo 151°) and 2 Ca at 2.35 and 2.43 Å", "O2": "1 Ti at 1.93 Å, 1 Mo at 2.08 Å (Ti–O–Mo 151°) and 3 Ca (1 at 2.35, 1 at 2.56 and 1 at 2.71 Å)", "O3": "1 Ti at 1.99 Å, 1 Mo at 2.01 Å (Ti–O–Mo 152°) and 3 Ca (1 at 2.36, 1 at 2.58 and 1 at 2.73 Å)"}, "shortest_distances_of_other_pairs_Å": {"Ca–Ti": 3.16, "Ca–Mo": 3.17, "Ca–Ca": 3.78, "Ti–Mo": 3.84}, "lowest_mixture_of_other_formulas": [{"formula": "CaMoO3", "space_group": "P2_1/c", "share_of_atoms": 0.5, "formation_energy_eV_per_atom": -2.637, "structure_is_from": "the Materials Project"}, {"formula": "CaTiO3", "space_group": "Pnma", "share_of_atoms": 0.5, "formation_energy_eV_per_atom": -3.455, "structure_is_from": "the Materials Project"}], "energy_above_that_mixture_meV_per_atom": 4}, "structure": {"cell": {"a": 5.43, "b": 5.557, "c": 9.441, "beta": 125.55}, "sites": [["Ca", "4e", 0.2624, 0.048, 0.7489], ["Ti", "2a", 0, 0, 0], ["Mo", "2d", 0.5, 0, 0.5], ["O", "4e", 0.1597, 0.0254, 0.2476], ["O", "4e", 0.2448, 0.7167, 0.0489], ["O", "4e", 0.3388, 0.2065, 0.0454]], "relaxed_in": "r²SCAN+U (U = 1.4 eV on Ti and 2.7 eV on Mo)", "before_relaxation": {"source": "a guess, made by putting other elements into a known structure and scaling its cell", "space_group": "P2_1/c", "cell": {"a": 5.478, "b": 5.593, "c": 9.544, "beta": 124.84}, "sites": [["Ca", "4e", 0.2609, 0.0503, 0.7495], ["Ti", "2a", 0, 0, 0], ["Mo", "2d", 0.5, 0, 0.5], ["O", "4e", 0.1548, 0.0236, 0.2447], ["O", "4e", 0.2395, 0.7117, 0.0454], ["O", "4e", 0.3405, 0.2027, 0.0463]]}}, "notes_on_the_results": {"notes": ["Through its 8 O, Ca shares faces with 1 Ti and 1 Mo, edges with 4 Ca, 2 Ti and 2 Mo, and corners with 6 Ca, 1 Ti and 1 Mo. Through its 6 O, Ti shares faces with 2 Ca, edges with 4 Ca, and corners with 2 Ca and 6 Mo. Through its 6 O, Mo shares faces with 2 Ca, edges with 4 Ca, and corners with 2 Ca and 6 Ti.", "Occupations of the d shells' natural orbitals, out of 1 for each spin, with U = 2.7 eV on Mo and 1.4 eV on Ti: Ti, majority 0.30, 0.28, 0.21, 0.18, 0.17 and minority 0.29, 0.28, 0.20, 0.17, 0.15; Mo, majority 0.97, 0.96, 0.37, 0.33, 0.30 and minority 0.33, 0.32, 0.23, 0.19, 0.18.", "The electrons with a U may settle in several states, and this is the lowest that a search found in this cell."]}, "run_times": {"relaxation_and_ground_state": ["The learned potential PET-MAD, first guess at the structure, which DFT may not use (20 atoms): 13 s on 4 vCPUs (AMD EPYC).", "r²SCAN+U single point, 7 runs (20 atoms): from 12 s (36 k-points, light settings) to 30 s (36 k-points, spin-polarised) on 4 vCPUs (AMD EPYC), summing to 2.7 min.", "r²SCAN+U single point, 12 runs (spin-polarised): from 9 s (20 atoms, 36 k-points, light settings) to 84 s (40 atoms, 96 k-points) on 16 vCPUs (AMD EPYC), summing to 4.7 min.", "r²SCAN+U search for the lowest filling of the orbitals (20 atoms, 12 k-points, spin-polarised, light settings): 3.5 min on 4 vCPUs (AMD EPYC).", "r²SCAN+U search for the lowest filling of the orbitals (40 atoms, 8 k-points, spin-polarised, light settings): 17 s on 16 vCPUs (AMD EPYC).", "r²SCAN+U relaxation, 2 runs (spin-polarised): 35 s (20 atoms, 90 k-points, 8 steps) and 38 s (40 atoms, 24 k-points, 5 steps) on 16 vCPUs (AMD EPYC).", "r²SCAN+U single point with band energies, 3 runs (40 atoms, 96 k-points, spin-polarised): from 58 s (bands at 15 k-points) to 1.8 min (bands at 112 k-points) on 16 vCPUs (AMD EPYC), summing to 4.3 min.", "Together these used 3.2 vCPU-hours."]}}